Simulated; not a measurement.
{"material": "amorphous SiO₂/largely crystalline HfO₂ with an oxide layer of 75% Li and 25% Ca", "family": "dipole layers between amorphous silica and largely crystalline hafnia", "design": {"dopant": "Li", "codopant": "Ca", "share": 25}, "added_cations_1e14_per_cm2": {"Ca": 1.81, "Li": 5.44}, "method": "Learned potentials made this structure. NEP89 quenched the two films, and PET-MAD relaxed them, and then, with every mass set to 25 u, melted the middle of the stack at 5000 K, held it at 3200 K for 4.5 ps, cooled it to 1400 K in 9 ps and then to 100 K, and relaxed it. r²SCAN at 500 eV (PAW, Γ point, dipole correction) then relaxed it for up to 12 steps, towards 0.12 eV/Å. Atoms tagged 0 stayed where the potentials put them, and those tagged 2 moved as one body. The undoped stacks' and crystalline oxides' values were calculated beforehand in the DFT code, with the same PAW files. A threshold shift is the vacuum step of a blank, which is the same stack with a layer of HfO₂, less this stack's.", "check_against_measurements": "This method missed its check: for six elements, differences between mean shifts were 0.32 V off, where 0.25 was allowed and predicting no change gives 0.44. That supports a large change's direction, and not its size. The other quantities are unchecked. No measured shift was compared for Ca. No measured shift was compared for Li.", "limits": "There is no silicon channel, gate metal or fixed charge, and the layer was put at the interface by hand. The potentials have no explicit long-range electrostatics. PET-MAD's energies favour large dipoles more than r²SCAN's do, so it probably exaggerates differences between layers. The slab's free faces can set its gap. The melt's height is fixed by an assumed volume for each oxide, which the added thickness mostly repeats.", "note": "This is one small glass. Its step scatters from glass to glass by 0.6 to 1.2 V, depending on the layer, so only the mean of many is a prediction. A state's shares are as the DFT code divides it among the atoms, and another division would give other shares.", "zero_of_the_shifts": "The blank only adds HfO₂ to HfO₂, which should shift nothing, yet its vacuum step lies 0.26 ± 0.05 V from that of the stack with no layer, for an unknown cause. So the zero of these shifts is unsure by about that much, and those from the blank were mostly more negative than the measured ones.", "threshold_shift_of_all_cells_V": {"mean": -0.872, "standard_error": 0.086, "cells": 127, "mean_from_the_stack_with_no_layer": -0.613}, "r2SCAN": {"vacuum_step_hafnia_less_silica_eV": 2.603, "slab_gap_eV": 1.509, "highest_filled_state_shares": {"O": 0.95, "Si": 0.0, "Hf": 0.05, "Ca": 0.0, "Li": 0.0}, "lowest_empty_state_shares": {"O": 0.59, "Si": 0.38, "Hf": 0.0, "Ca": 0.01, "Li": 0.02}, "threshold_shift_V": -4.221, "largest_force_left_eV_per_angstrom": 0.115, "dopants": {"Ca": {"effective_coordination_number": 5.06, "oxygen_bond_angstrom": 2.382, "share_of_its_oxygens_on_Si": 1.0, "share_of_its_oxygens_on_Hf": 0.1}, "Li": {"effective_coordination_number": 2.63, "oxygen_bond_angstrom": 1.924, "share_of_its_oxygens_on_Si": 0.87, "share_of_its_oxygens_on_Hf": 0.27}}, "Si_O_Si_bridges": 40, "oxygens_on_one_Si": 16, "O_O_bonds": 0}, "structure_from_the_learned_potentials": {"cell_angstrom": [10.5, 10.5, 28.0], "elements": "O O O O O O Si Si O Si Si O Si Si O O O Si O O O O O Si O Si O O O O O O Si O O Si Si Si O Si O O O O Si O O O Si O O Si Si Si O Si O O O Si O Si O O O Si O O O Si O O O Hf O Hf O O Hf O O O O O Hf Hf O O O O O O Hf O Hf O O O O Hf O O O O O O Hf Hf Hf Hf O O Hf O O O Hf Hf O O O Hf O O O Hf Hf Hf O Hf O O O Hf Hf O O Hf O O O O O Hf Ca Li Li O Ca Li Li Li Li O O O O", "tags": "0100101101011100000011111000011001011101100101010000111000100011111111112112211222121222121121121111222111121211222221222121222221211211121121111111111111111", "positions_angstrom": [[6.141, 8.973, 7.531], [1.634, 1.809, 9.334], [9.391, 1.949, 9.291], [10.166, 5.298, 6.485], [1.059, 7.936, 10.165], [6.963, 2.756, 8.643], [8.313, 3.214, 9.415], [10.055, 0.388, 12.737], [1.742, 6.793, 5.713], [4.43, 8.753, 10.765], [8.683, 5.002, 7.091], [9.023, 0.49, 11.416], [6.659, 6.006, 14.146], [9.654, 6.455, 17.208], [5.403, 3.307, 6.686], [3.148, 7.397, 7.89], [1.824, 9.548, 8.214], [3.17, 6.574, 6.485], [3.683, 3.306, 8.663], [4.172, 9.455, 9.28], [3.992, 1.362, 10.613], [7.556, 5.397, 12.848], [5.586, 9.376, 11.619], [3.025, 2.387, 9.873], [4.954, 4.899, 11.124], [0.199, 6.823, 6.235], [8.494, 9.266, 6.807], [4.538, 7.1, 5.756], [6.724, 8.22, 5.236], [2.49, 3.444, 10.989], [0.616, 4.553, 13.467], [7.877, 6.436, 6.87], [0.592, 8.653, 8.801], [2.747, 5.733, 12.304], [10.077, 9.801, 9.284], [9.012, 0.41, 9.82], [1.42, 8.476, 11.721], [5.214, 2.644, 13.762], [7.638, 0.006, 9.045], [4.221, 5.086, 12.595], [4.579, 1.17, 13.432], [3.407, 5.007, 6.736], [8.854, 4.558, 8.664], [0.471, 5.289, 10.928], [5.357, 8.448, 6.174], [6.957, 7.544, 14.522], [4.016, 9.436, 6.516], [10.407, 2.967, 15.475], [8.147, 7.855, 6.025], [7.968, 3.675, 6.405], [6.979, 1.038, 6.698], [7.304, 10.127, 7.518], [10.36, 3.166, 13.925], [5.704, 5.994, 10.085], [6.393, 2.908, 12.667], [4.506, 4.257, 7.652], [0.11, 7.644, 7.637], [5.345, 5.358, 8.566], [10.124, 7.357, 18.526], [3.329, 9.028, 7.964], [9.567, 7.525, 5.257], [6.842, 2.643, 7.033], [8.191, 3.661, 10.944], [8.823, 3.155, 13.426], [3.0, 8.806, 11.63], [7.709, 3.828, 12.514], [4.56, 7.173, 10.312], [9.362, 10.423, 14.033], [7.196, 6.366, 10.203], [1.08, 5.649, 12.374], [0.795, 9.933, 12.13], [0.414, 1.861, 12.948], [10.342, 3.395, 22.763], [1.602, 6.369, 18.571], [6.375, 7.414, 17.52], [10.34, 10.085, 21.237], [5.09, 8.967, 20.95], [6.634, 4.977, 19.035], [3.08, 9.225, 17.213], [5.09, 6.245, 20.751], [5.091, 3.715, 20.941], [6.838, 3.396, 22.76], [1.795, 3.093, 17.398], [8.59, 8.97, 20.944], [5.03, 0.866, 18.665], [6.84, 4.834, 21.231], [10.342, 6.201, 22.702], [10.338, 0.952, 22.714], [5.728, 2.613, 18.003], [1.589, 8.965, 20.946], [0.23, 4.856, 19.112], [3.459, 2.312, 19.281], [1.589, 7.493, 22.334], [3.258, 10.243, 19.072], [3.758, 3.426, 17.663], [8.591, 3.72, 20.948], [1.386, 10.493, 17.167], [1.511, 7.978, 17.064], [5.318, 9.842, 17.179], [4.863, 0.428, 15.441], [5.098, 0.994, 20.753], [8.59, 6.247, 20.748], [3.337, 8.641, 22.764], [3.462, 9.571, 15.276], [3.242, 5.038, 18.994], [10.176, 10.143, 19.12], [6.878, 4.128, 17.17], [1.59, 2.246, 22.339], [5.12, 6.317, 18.582], [5.089, 7.494, 22.337], [8.691, 5.18, 17.278], [8.336, 2.634, 17.406], [10.342, 4.832, 21.231], [3.341, 6.198, 22.706], [1.594, 6.242, 20.748], [10.338, 8.642, 22.761], [3.34, 10.079, 21.236], [10.368, 9.144, 17.419], [6.839, 6.202, 22.705], [6.84, 8.643, 22.763], [8.591, 1.0, 20.753], [1.754, 1.373, 18.653], [1.592, 3.713, 20.944], [8.585, 10.185, 16.989], [3.341, 3.392, 22.761], [3.341, 4.831, 21.231], [8.589, 7.497, 22.333], [5.092, 2.248, 22.335], [3.343, 0.95, 22.706], [8.621, 1.018, 18.625], [1.586, 0.993, 20.756], [6.879, 0.127, 19.155], [5.627, 2.499, 15.291], [6.84, 10.085, 21.238], [7.169, 8.67, 16.266], [10.379, 2.142, 18.794], [6.629, 10.129, 14.927], [8.59, 2.247, 22.34], [3.49, 7.538, 18.396], [6.914, 4.937, 15.287], [6.844, 0.953, 22.713], [5.126, 6.038, 13.515], [4.914, 4.978, 17.042], [10.289, 3.684, 17.444], [2.662, 5.452, 9.978], [5.407, 0.738, 11.616], [0.699, 3.172, 10.5], [4.014, 3.69, 13.401], [2.624, 1.246, 12.386], [0.959, 0.782, 8.189], [6.541, 9.027, 13.276], [8.879, 5.786, 10.586], [8.288, 0.716, 15.262], [3.751, 1.344, 16.944], [9.113, 7.718, 16.311], [0.84, 7.278, 12.656], [0.554, 5.663, 16.798]]}, "structure_after_r2SCAN": {"cell_angstrom": [10.5, 10.5, 28.0], "elements": "O O O O O O Si Si O Si Si O Si Si O O O Si O O O O O Si O Si O O O O O O Si O O Si Si Si O Si O O O O Si O O O Si O O Si Si Si O Si O O O Si O Si O O O Si O O O Si O O O Hf O Hf O O Hf O O O O O Hf Hf O O O O O O Hf O Hf O O O O Hf O O O O O O Hf Hf Hf Hf O O Hf O O O Hf Hf O O O Hf O O O Hf Hf Hf O Hf O O O Hf Hf O O Hf O O O O O Hf Ca Li Li O Ca Li Li Li Li O O O O", "tags": "0100101101011100000011111000011001011101100101010000111000100011111111112112211222121222121121121111222111121211222221222121222221211211121121111111111111111", "positions_angstrom": [[6.141, 8.973, 7.531], [1.685, 1.738, 9.382], [9.391, 1.949, 9.291], [10.166, 5.298, 6.485], [1.067, 7.901, 10.141], [6.963, 2.756, 8.643], [8.323, 3.216, 9.412], [10.092, 0.358, 12.674], [1.742, 6.793, 5.713], [4.435, 8.707, 10.749], [8.683, 5.002, 7.091], [9.002, 0.453, 11.402], [6.712, 5.791, 14.102], [9.719, 5.985, 17.079], [5.403, 3.307, 6.686], [3.148, 7.397, 7.89], [1.824, 9.548, 8.214], [3.17, 6.574, 6.485], [3.683, 3.306, 8.663], [4.172, 9.455, 9.28], [4.083, 1.324, 10.579], [7.623, 5.283, 12.757], [5.628, 9.288, 11.576], [3.08, 2.341, 9.887], [4.933, 4.833, 11.099], [0.199, 6.823, 6.235], [8.494, 9.266, 6.807], [4.538, 7.1, 5.756], [6.724, 8.22, 5.236], [2.569, 3.376, 11.026], [0.614, 4.493, 13.489], [7.877, 6.436, 6.87], [0.592, 8.653, 8.801], [2.78, 5.628, 12.368], [10.077, 9.801, 9.284], [9.013, 0.413, 9.814], [1.436, 8.423, 11.7], [5.28, 2.461, 13.771], [7.638, 0.006, 9.045], [4.242, 4.934, 12.609], [4.641, 1.005, 13.376], [3.407, 5.007, 6.736], [8.854, 4.558, 8.664], [0.523, 5.206, 10.971], [5.357, 8.448, 6.174], [7.036, 7.307, 14.476], [4.016, 9.436, 6.516], [10.595, 2.637, 15.335], [8.147, 7.855, 6.025], [7.968, 3.675, 6.405], [6.979, 1.038, 6.698], [7.304, 10.127, 7.518], [10.436, 3.041, 13.852], [5.669, 5.96, 10.104], [6.432, 2.763, 12.64], [4.506, 4.257, 7.652], [0.11, 7.644, 7.637], [5.345, 5.358, 8.566], [10.223, 6.879, 18.395], [3.329, 9.028, 7.964], [9.567, 7.525, 5.257], [6.842, 2.643, 7.033], [8.198, 3.595, 10.944], [8.883, 3.036, 13.405], [3.01, 8.79, 11.613], [7.743, 3.687, 12.529], [4.506, 7.125, 10.294], [9.485, 10.401, 14.0], [7.151, 6.371, 10.218], [1.119, 5.585, 12.419], [0.798, 9.879, 12.042], [0.463, 1.834, 12.735], [10.429, 2.872, 22.619], [1.695, 5.894, 18.444], [6.479, 6.993, 17.444], [10.427, 9.562, 21.094], [5.178, 8.444, 20.807], [6.719, 4.462, 18.858], [3.169, 8.748, 17.031], [5.177, 5.722, 20.607], [5.178, 3.192, 20.797], [6.925, 2.873, 22.617], [1.878, 2.602, 17.288], [8.677, 8.447, 20.801], [5.121, 0.385, 18.548], [6.927, 4.311, 21.088], [10.43, 5.678, 22.559], [10.425, 0.429, 22.571], [5.816, 2.125, 17.89], [1.676, 8.442, 20.802], [0.322, 4.371, 18.967], [3.537, 1.8, 19.159], [1.676, 6.97, 22.191], [3.344, 9.741, 18.894], [3.832, 2.959, 17.579], [8.678, 3.197, 20.805], [1.479, 10.017, 17.003], [1.606, 7.506, 16.904], [5.404, 9.396, 17.012], [4.936, 0.064, 15.314], [5.185, 0.471, 20.61], [8.677, 5.724, 20.605], [3.424, 8.118, 22.621], [3.589, 9.171, 15.083], [3.326, 4.556, 18.868], [10.288, 9.668, 18.973], [6.938, 3.64, 17.003], [1.677, 1.723, 22.196], [5.224, 5.847, 18.456], [5.177, 6.971, 22.194], [8.762, 4.698, 17.107], [8.424, 2.126, 17.205], [10.429, 4.309, 21.088], [3.428, 5.676, 22.563], [1.682, 5.719, 20.605], [10.426, 8.119, 22.618], [3.427, 9.556, 21.093], [10.467, 8.66, 17.279], [6.926, 5.679, 22.562], [6.928, 8.12, 22.62], [8.678, 0.477, 20.61], [1.826, 0.87, 18.529], [1.679, 3.19, 20.801], [8.703, 9.745, 16.868], [3.428, 2.87, 22.618], [3.428, 4.308, 21.088], [8.676, 6.974, 22.19], [5.179, 1.725, 22.192], [3.43, 0.428, 22.562], [8.718, 0.546, 18.513], [1.673, 0.47, 20.613], [6.97, -0.388, 18.987], [5.738, 2.228, 15.27], [6.928, 9.562, 21.095], [7.217, 8.353, 16.253], [10.455, 1.664, 18.668], [6.748, 9.858, 14.856], [8.678, 1.724, 22.196], [3.59, 7.05, 18.207], [6.954, 4.6, 15.106], [6.932, 0.43, 22.57], [5.18, 5.886, 13.483], [4.994, 4.516, 16.908], [10.376, 3.216, 17.343], [2.656, 5.364, 10.024], [5.515, 0.668, 11.566], [0.748, 3.079, 10.728], [4.084, 3.526, 13.404], [2.698, 1.079, 12.363], [0.916, 0.796, 8.222], [6.588, 8.799, 13.259], [8.7, 5.787, 10.966], [8.359, 0.456, 15.308], [3.833, 0.896, 16.801], [9.177, 7.26, 16.202], [0.887, 7.224, 12.642], [0.632, 5.204, 16.673]]}, "run_times": ["melt and quench of 2 cells with the learned potential PET-MAD, 64 runs (157 atoms): 1,968 to 5,883 s each on 4 vCPUs (AMD EPYC, Intel Xeon).", "r²SCAN relaxation, 127 runs (157 atoms): 94 to 970 s each on 16 vCPUs (AMD EPYC, Intel Xeon).", "HSE06 single point, 4 runs (157 atoms): 369 to 795 s each on 16 vCPUs (AMD EPYC, Intel Xeon)."]}